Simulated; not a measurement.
{"formula": "LuTaO4", "space_group": "P2/c", "property": "point defect", "of": {"defect": "N on O's site", "site": ["O", "4g", 0.2669, 0.4328, -0.001]}, "method": {"name": "r²SCAN supercell at one k-point, searched from several starting structures in PBEsol, relaxed in VASP, given its energies by single points in our DFT code, corrected for its size, and set against HSE06's band edges", "program": "VASP 6.6.1 for the supercells' structures, with our DFT code for their energies, our DFT code for the band edges and the permittivity, and pydefect 0.10.1 for the correction", "known_error": "Twenty-four acceptors' levels were 0.26 eV from measured ones on average, and mostly too deep; formation energies were 0.5 eV off for Schottky and Frenkel pairs, nearly all in halides, and a like calculation of neutral oxygen vacancies was 0.8 eV off. All those tests but the oxygen vacancies' had VASP's energies for the supercells, and not our DFT code's. The cells weren't relaxed again in our DFT code, which would usually change the energies only slightly. A capture's relaxation and emission peak are more sensitive to that."}, "notes": ["No charge more positive than +3 was calculated, though it may reach one, so a level may be missing, and the formation energy too high. Only the nearest neighbours are listed, so longer bonds may be left out. In such a compound of Ta, HSE06's gap may be too wide as well as too narrow, and the levels' depths err with it. The edges' error also passes into the formation energies of charged states, and of those with a shallow or localised carrier.", "The remaining notes are on the crystal's structure and ground state.", "In a wide-gap oxide of Ti, V, Nb, Ta, Mo or W, the gap in r²SCAN is typically 0 to 15% below the measured edge of absorption, by our tests.", "With spin–orbit coupling a gap in r²SCAN is usually too narrow, so it needn't be nearer the real one than the gap without."], "values": {"host_band_gap_eV": 5.75, "stable_charges": null, "transition_levels": [{"charges": "+3/+2", "above_valence_band_eV": null, "below_conduction_band_eV": null}, {"charges": "+2/0", "above_valence_band_eV": null, "below_conduction_band_eV": null}, {"charges": "0/-1", "above_valence_band_eV": null, "below_conduction_band_eV": null}], "formation_energy_with_fermi_level_at_valence_band_top_eV": {"+3": null, "+2": null, "+1": null, "0": 2.49, "-1": 4.37}, "formation_energy_with_fermi_level_in_mid_gap_eV": 1.49, "growth_for_these_energies": {"favours_the_defect": "most", "chemical_potentials_from_elements_at_0_K_eV": {"N": -1.03, "O": -3.92}, "in_equilibrium_with": ["N₂ gas at 1000 K and 1 bar", "solid Lu₂O₃ from the Materials Project", "solid TaN from the Materials Project"]}, "unpaired_electrons": {"+3": null, "+2": null, "0": 1, "-1": 0}, "capture_of_a_carrier": {"charge_before": 0, "captures": "electron", "zero_phonon_line_eV": 3.87, "relaxation_energy_eV": null, "mean_phonon_energy_meV": null, "huang_rhys_factor": null, "classical_barrier_to_nonradiative_capture_eV": null, "emission_peak_if_radiative_eV": null, "emission_width_at_300_K_eV": null}}, "structure": {"cell": {"a": 5.054, "b": 5.426, "c": 5.232, "beta": 96.04}, "sites": [["Lu", "2e", 0, 0.231, 0.25], ["Ta", "2f", 0.5, 0.6968, 0.25], ["O", "4g", 0.2476, 0.0832, 0.595], ["O", "4g", 0.2669, 0.4328, -0.001]], "relaxed_in": "r²SCAN", "starting_structure": "a calculated one from the Materials Project"}, "ground_state": {"method": "r²SCAN", "program": "our DFT code", "energy_above_hull_meV_per_atom": 0, "magnetic_order": "none"}, "notes_on_the_results": {"notes": ["Charges from +3 to −1 were calculated, in a supercell of 96 atoms whose images lie 10.9 Å apart. There, at one mean-value k-point, away from Γ, VASP relaxed 15 defect structures with PBEsol, and then, with r²SCAN, the best at each charge that the defect held. A relaxation stops, often at its first step in the second functional, once it is predicted to gain under 4 meV more in the first or 8 meV in the second, and that gain is counted. One that runs out of steps may have up to 50 meV left. The size correction (after Kumagai and Oba) uses a static permittivity of 14 to 26 by axis. Of two sites it is on the one that is lowest at a charge of −1, by 0.45 eV in PBEsol. Its other charges were started only there, and on another site its levels may differ.", "Aligned by the mean electrostatic potential, HSE06's valence-band top lies 0.74 eV below r²SCAN's, and its conduction-band bottom 0.40 eV above r²SCAN's, whose gap is 4.61 eV with the supercell's settings. These values leave out spin–orbit coupling, which narrows the ground state's gap by 0.10 eV. Unless it is said below, a deep level stays put while those edges move, so its depth changes by that edge's shift.", "The formation energies and levels are from single points in our DFT code with r²SCAN, at the same k-point, on the structures that VASP relaxed: the perfect cell's and the defect's at charges of +3, +2, +1, 0 and −1. The elements' energies are our DFT code's too, as the chemical potentials are. The structures, the spins, the orbitals that decide which states count and the relaxation that follows a capture are VASP's. So are r²SCAN's own gap and band edges above, and the energy by which the perfect crystal traps a carrier, which therefore compares only roughly with the energies here.", "A charge between +2 and 0 may be stable too.", "At a charge of −1, it has 2 Ta at 1.94 to 2.08 Å and 2 Lu at 2.27 to 2.41 Å, where O had 2 Ta at 1.98 to 2.20 Å and 2 Lu at 2.26 to 2.54 Å. At a charge of 0, with one unpaired electron and 79% of the atoms' spin on one N and one O, it has 2 Ta at 1.98 to 2.16 Å, 1 O at 2.30 Å and 2 Lu at 2.38 to 2.50 Å, where O had 2 Ta at 1.98 to 2.20 Å, 2 Lu at 2.26 to 2.54 Å and 1 O at 2.47 Å. At a charge of +2, with one unpaired electron and 62% of the atoms' spin on one N, it has 1 O at 1.39 Å and 2 Ta at 2.15 to 2.24 Å, where O had 2 Ta at 1.98 to 2.20 Å and 2 Lu at 2.26 to 2.54 Å (of which 2 Lu are now 3.07 Å away), and lies 0.9 Å off the site. At a charge of +3, it has 2 O at 1.45 Å, 1 Ta at 2.14 Å and 1 Lu at 2.40 Å, where O had 2 Ta at 1.98 to 2.20 Å and 2 Lu at 2.26 to 2.54 Å (of which 1 Lu is now 3.62 Å away and 1 Ta is now 3.55 Å away), and lies 1.5 Å off the site.", "At a charge of 0 the defect can capture an electron from the conduction-band bottom, which frees 3.87 eV. The energy that the atoms then give to phonons is too sensitive to the small forces that were left on the initial structure, so it isn't given, and nor is what follows from it. Any error in HSE06's gap passes into these energies. The electron is taken from its band's edge, though by this method it first traps itself in this crystal, by 0.53 eV, which would lower the zero-phonon line by as much.", "N₂ and O₂ are taken as no richer than at 1000 K and 1 bar, and all else is at 0 K. With the Fermi level near enough to the valence-band top, or less than 1.38 eV below the conduction-band bottom, its energy is below zero, so it would form until it had pushed the Fermi level back.", "With two or more holes, this defect may have a lower structure than the search found, since the atoms around it can then bond or move in more ways than were tried. So the values that this is likeliest to change aren't given, and the others are for the structures that were found."]}, "run_times": {"this_property": ["Our DFT code, r²SCAN single point, 7 runs: from 11 s (12 atoms, 72 k-points) to 2.0 min (96 atoms, 1 k-point, charged cell) on 4 vCPUs (Intel Xeon), summing to 9.5 min.", "Our DFT code, HSE06 single point with band energies (12 atoms, 40 k-points, bands at 5 k-points): 46 s on 16 vCPUs (AMD EPYC).", "Our DFT code, r²SCAN single point with band energies (12 atoms, 126 k-points, bands at 4 k-points): 14 s on 4 vCPUs (Intel Xeon Platinum 8259CL).", "Our DFT code, r²SCAN DFPT Γ-point phonons, permittivity and Born charges with their ground state (12 atoms, 72 k-points, further k-points of its own for the field's response): 4 s on one H100 GPU.", "pydefect, finite-size charge corrections, 18 runs: 2 to 4 s each on 4 vCPUs, summing to 47 s.", "Its runs, timed or not, include those on the perfect crystal, and any on an element, but not those behind its hull of competing phases."]}}